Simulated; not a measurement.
{"kind": "a ferroelectric domain wall in a random alloy", "material": "Hf₀.₇₅₀Zr₀.₂₅₀O₂", "phase": "the polar orthorhombic phase (Pca2₁), with its long axis a, its polar and spacer layers of oxygen stacked along b, and its polar axis c. Its non-polar parent is taken as the cubic fluorite", "condition": "on its own relaxed lattice", "wall": "180° wall on (010), with the tetragonal pattern reversed and the polar layers in register, which is locally Pbca", "domains": "B is A under the operation (a,b,−c) about a cation's site of the cubic fluorite. The tetragonal pattern is the oxygen columns' alternating shift along a.", "route": "As the wall moves, the threefold oxygens pass through the cations' plane, into the next tetrahedron along c. A layer that is half switched shears towards the monoclinic phase, and isn't counted as a form of this wall.", "method": "Plane-wave PAW DFT at 0 K, with no applied field and no zero-point energy, in the DFT code, whose builds are named with the runs below. The main method is r²SCAN+rVV10, on whose forces the structures were relaxed. The periodic cell has 168 sites and two walls, and is 35 Å long. It holds one random arrangement (number 1), with the guests spread evenly over the planes, and its lattice is the single domain's, relaxed in the host's shape. The wall's energy is the mean of four walls, from two cells in which the domains have changed places, so that the alloy's local preference for either domain cancels. One wall was then put at four places, 5.0 Å apart, which climbing elastic bands join. The learned potential PET-MAD proposed starts and steps. It relaxed 6 shaken copies of each single domain, 11 of each place of the wall and several starting paths for each band, and DFT tried the lowest. A copy of a single domain in which a row had reversed wasn't counted, though in a rich alloy one can be lower. The values in r²SCAN, PBEsol, LDA and HSE06 are single points on the main method's structures, stretched as each one's lattice of the pure host is, which tend to agree better than separate relaxations would. In a rich alloy the pure host's stretch leaves the other methods under stress. The DFT code's energies are on a shifted 2×2×1 k-mesh, at a cutoff of 540 eV (510 in HSE06). Its search for lower electronic states was on for each of those points, which were closed shells, without spin.", "numerical_checks": "One arrangement in a small cell is only a sample. Along one series of AlScN the wall's energy strayed from a smooth trend by up to about 20%. Barriers hold only for the cell that is named, since in AlN eight lone defects' effects on one changed by 100% of their mean size, on average, in a cell of twice the area.", "series": ["The 180° wall on (010), with the tetragonal pattern reversed and the polar layers in register, which is locally Pbca, moving so that the threefold oxygens pass through the cations' plane, into the next tetrahedron along c, in HfO₂ alloyed with Zr, in arrangement 1, changing the share of its Hf that is replaced", "The 180° wall on (010), with the tetragonal pattern reversed and the polar layers in register, which is locally Pbca, moving so that the threefold oxygens pass through the cations' plane, into the next tetrahedron along c, in HfO₂ with about 25% of its Hf replaced, in arrangement 1, changing the guests"], "lab_check": "No measured wall energy, barrier or binding energy was found for HfO₂ or ZrO₂, so these values are unchecked. Of the first twelve 180° walls calculated in Hf₀.₅Zr₀.₅O₂, the main method's lowest is the one that is locally Pbca, which is the one that has been imaged (PMC8814215). That is a weak test, since earlier calculations agree. A preprint's line scans find more La at two of HfO₂'s walls than in the domains (arXiv:2603.15041), and our mark, set beforehand, was that La paired with a vacancy binds by over 0.05 eV at more than half of the walls. It does so at four of the six that were calculated, one of them by only 0.07 eV, and the other two give no binding, since the vacancy hops. That too is weak, as it tests only a sign, and our rule for telling a hop was settled after those runs.", "wall_energy_mJ_per_m2": {"r²SCAN+rVV10": -37, "r²SCAN": -26, "PBEsol": -29, "LDA": -38, "HSE06": -17}, "mean_barrier_of_the_three_steps_in_both_directions_mJ_per_m2": {"r²SCAN+rVV10": 255, "r²SCAN": 263, "PBEsol": 249, "LDA": 265, "HSE06": 285}, "agreement": "The methods agree on the sign of the wall's energy, and span 55% of the largest value. The methods agree on the sign of the mean barrier to one step of the wall, and span 13% of the largest value.", "frame": "The wall lies in the xy plane, with the domain A above it and B below, and a step moves it upwards, so that B grows. From the non-polar parent, A's cations are shifted against its anions towards +x, and B's towards −x, and at a 90° wall both towards +z as well. A row is a line of atoms along x.", "steps": [{"band": 1, "cations_beside_the_oxygens_that_move": {"Zr": 2, "Hf": 6}, "barrier_upwards_and_downwards_eV": {"r²SCAN+rVV10": [0.834, 0.857], "r²SCAN": [0.867, 0.886], "PBEsol": [0.817, 0.835], "LDA": [0.851, 0.873], "HSE06": [0.944, 0.953]}}, {"band": 2, "cations_beside_the_oxygens_that_move": {"Hf": 6, "Zr": 2}, "barrier_upwards_and_downwards_eV": {"r²SCAN+rVV10": [0.837, 0.825], "r²SCAN": [0.868, 0.858], "PBEsol": [0.818, 0.808], "LDA": [0.854, 0.841], "HSE06": [0.941, 0.936]}}, {"band": 3, "cations_beside_the_oxygens_that_move": {"Hf": 6, "Zr": 2}, "barrier_upwards_and_downwards_eV": {"r²SCAN+rVV10": [0.856, 0.85], "r²SCAN": [0.887, 0.882], "PBEsol": [0.834, 0.829], "LDA": [0.872, 0.866], "HSE06": [0.956, 0.953]}}], "in_r²SCAN+rVV10": {"lattice_Å": {"a": 5.241, "b": 5.028, "c": 5.053}, "shift_between_the_domains_as_a_share_of_the_pure_host's": 1.004, "wall's_area_in_the_cell_Å2": 53.0, "pure_host's_wall_energy_mJ_per_m2": -39, "bonds_and_charges": {"about": "An ion's neighbours are the counter-ions within 1.27 times the mean of its three shortest bonds.", "in_a_single_domain": {"O": {"least_and_most_Bader_charge": [-1.37, -1.34]}, "Hf": {"ions_by_number_of_neighbours": {"7": 42}, "shortest_mean_longest_bond_Å": [2.024, 2.144, 2.238], "least_and_most_Bader_charge": [2.73, 2.73]}, "Zr": {"ions_by_number_of_neighbours": {"7": 14}, "shortest_mean_longest_bond_Å": [2.029, 2.157, 2.254], "least_and_most_Bader_charge": [2.69, 2.69]}}, "within_2.9_Å_of_the_walls": {"O": {"least_and_most_Bader_charge": [-1.37, -1.34]}, "Hf": {"ions_by_number_of_neighbours": {"7": 14}, "shortest_mean_longest_bond_Å": [2.025, 2.142, 2.215], "least_and_most_Bader_charge": [2.73, 2.73]}, "Zr": {"ions_by_number_of_neighbours": {"7": 2}, "shortest_mean_longest_bond_Å": [2.031, 2.156, 2.223], "least_and_most_Bader_charge": [2.69, 2.69]}}}, "about_the_shift_between_the_domains": "It's the oxygens' travel on this route, which grows as the polar distortion weakens."}, "gap_on_the_k-mesh,_which_misses_Γ,_in_a_single_domain_and_with_the_walls_eV": {"r²SCAN+rVV10": [4.89, 4.82], "HSE06": [6.01, 5.95]}, "structure_in_r²SCAN+rVV10": {"about": "The atoms within 2.9 Å of the plane where the domains were joined, in Å.", "cell": [[5.053, 5.241, 0.0], [-5.053, 5.241, 0.0], [-0.017, 0.0, 35.135]], "atoms": ["O -0.624 1.951 -2.104", "O -3.153 5.915 -2.107", "O -0.598 4.572 -2.878", "O 1.941 3.293 -2.884", "O -0.620 7.190 -2.117", "O -3.143 0.668 -2.113", "O -5.646 4.575 -2.885", "O -3.132 3.284 -2.879", "Hf 0.033 0.180 -1.153", "Hf 2.563 2.442 -1.152", "Hf 0.036 5.424 -1.152", "Hf -2.494 2.438 -1.153", "O 1.287 1.373 0.230", "O -1.238 6.491 0.226", "O 1.260 3.871 -0.230", "O 3.787 3.991 -0.232", "O 1.288 6.611 0.227", "O -1.240 1.249 0.230", "O -3.794 3.871 -0.227", "O -1.268 3.991 -0.227", "Hf -0.017 2.800 1.147", "Hf -2.544 5.059 1.149", "Hf -0.013 8.044 1.150", "Hf 2.515 5.061 1.148", "O 0.602 1.951 2.883", "O -1.915 5.907 2.879", "O 0.647 4.567 2.107", "O 3.168 3.289 2.101", "O 0.623 7.199 2.881", "O -1.914 0.666 2.885", "O -4.419 4.575 2.110", "O -1.888 3.292 2.115"]}, "run_times": ["r²SCAN+rVV10 relaxation of the unit cell, with starts or steps proposed by the learned potential PET-MAD, and its Berry phases (12 atoms): 73 s on 8 vCPUs (AMD EPYC).", "r²SCAN+rVV10 relaxations and elastic bands of a clean wall in the DFT code, with starts or steps proposed by the learned potential PET-MAD (84 atoms): 2,595 s on 8 vCPUs (AMD EPYC).", "r²SCAN+rVV10 single points, with a search for lower electronic states (84 atoms): 558 s on 8 vCPUs (AMD EPYC).", "r²SCAN+rVV10 relaxations of the alloy's two single domains, in the DFT code, with starts or steps proposed by the learned potential PET-MAD (168 atoms): 432 s on 8 vCPUs (AMD EPYC).", "r²SCAN+rVV10 relaxations of the alloy with the wall at one place, in the DFT code, with starts or steps proposed by the learned potential PET-MAD, 5 runs (168 atoms): 210 to 242 s each on 8 vCPUs (AMD EPYC).", "r²SCAN+rVV10 elastic bands of one step of the wall, in the DFT code, with starts or steps proposed by the learned potential PET-MAD, 3 runs (168 atoms): 1,403 to 1,500 s each on 8 vCPUs (AMD EPYC).", "r²SCAN+rVV10 single points, with a search for lower electronic states (168 atoms): 1,311 s on 16 vCPUs (AMD EPYC).", "r²SCAN relaxation of the unit cell, with starts or steps proposed by the learned potential PET-MAD, and its Berry phases (12 atoms): 61 s on 8 vCPUs (AMD EPYC).", "r²SCAN single points, with a search for lower electronic states (168 atoms): 1,120 s on 16 vCPUs (AMD EPYC).", "PBEsol relaxation of the unit cell, with starts or steps proposed by the learned potential PET-MAD, and its Berry phases (12 atoms): 63 s on 8 vCPUs (AMD EPYC).", "PBEsol single points, with a search for lower electronic states (168 atoms): 527 s on 8 vCPUs (AMD EPYC).", "LDA relaxation of the unit cell, with starts or steps proposed by the learned potential PET-MAD, and its Berry phases (12 atoms): 55 s on 8 vCPUs (AMD EPYC).", "LDA single points, with a search for lower electronic states (168 atoms): 504 s on 8 vCPUs (AMD EPYC).", "HSE06 relaxation of the unit cell, with starts or steps proposed by the learned potential PET-MAD (12 atoms): 63 s on 8 vCPUs (AMD EPYC).", "HSE06 single points, with a search for lower electronic states (168 atoms): 207 s on one H200."]}